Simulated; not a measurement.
{"title": "HF breaking the Si–Si chain bond of (*Si)(*SiH)SiF₂, with a second HF as the proton's relay, on Si(110), with one H on each top Si atom (after 1 HF)", "sort": "cleavage of a chain bond", "process": "chemical etching, by neutral molecules or atoms in a vacuum, with no ions, light or solvent", "equation": "(*Si)(*SiH)SiF₂ + HF(g) + HF(g) → (*Si)SiF₃ + *SiH₂ + HF(g)", "notation": "A star marks an atom that is bound to the rest of the solid, a dot a dangling bond, and (g) one molecule or atom in the gas.", "surface": "Si(110), with one H on each top Si atom. On the reacting Si atom, F took the place of H. The surface had already been through (*Si)(*SiH)₂SiF + HF(g) → (*Si)(*SiH)SiF₂ + *SiH₂. Each earlier step gave the lowest such product that a search found, whatever its barrier.", "molecules": ["HF, hydrogen fluoride"], "series": [{"series": "A molecule breaks one of a surface atom's bonds (the etchant: HF; the surface: Si(110), with one H on each top Si atom; the site: 1; the bond: to *SiH (a chain bond); the atom's end groups: F₂; the atom's bonds to the solid: 2; the earlier steps: 1 × HF)", "what_changes": "the proton's relay", "here": "HF"}, {"series": "A molecule breaks one of a surface atom's bonds (the etchant: HF; the proton's relay: HF; the surface: Si(110), with one H on each top Si atom; the site: 1; the atom's end groups: F₂; the atom's bonds to the solid: 2; the earlier steps: 1 × HF; the kind of bond: one to the solid)", "what_changes": "the bond", "here": "to *SiH (a chain bond)"}, {"series": "A molecule breaks one of a surface atom's bonds (the etchant: HF; the proton's relay: HF; the atom's end groups: F₂; the atom's bonds to the solid: 2; the earlier steps: 1 × HF; the kind of bond: one to the solid)", "what_changes": "the surface and its site, and where an atom has unlike bonds the one that breaks", "here": "Si(110), with one H on each top Si atom; site 1; (*Si)(*SiH)SiF₂; bond to *SiH (a chain bond)"}, {"series": "A molecule breaks one of a surface atom's bonds (the etchant: HF; the proton's relay: HF; the surface: Si(110), with one H on each top Si atom; the site: 1; the atom's end groups at first: F; the kind of bond: one to the solid; the earlier steps' gas: HF)", "what_changes": "the number of earlier steps on that atom, and where an atom has unlike bonds the one that breaks", "here": "1, (*Si)(*SiH)SiF₂, bond to *SiH (a chain bond)"}], "method": {"slab": "The slab was cut from the bulk crystal, with 5 atomic layers and an H-capped back. The lowest layer and its H are held. For this record DFT relaxed all but the 24 held atoms of the slab's 86 (Si₆₀H₂₄F₂), in a periodic cell of 11.53 by 10.87 Å at 90° (1.25 nm²) that is 27.5 Å high. The cell's sides and the held atoms' places were set beforehand, with our DFT code, another plane-wave PAW code.", "dft": "Plane-wave PAW DFT in VASP 6.6.1, with a cutoff of 500 eV, a 2×2 mesh of k-points shifted from Γ by 0.5 and 0.5 of a step, Gaussian smearing of 0.01 eV and a dipole correction. Each gas is one molecule in a box, at the same cutoff. The PAW datasets are VASP's F_GW_new, H_GW and Si, whose projectors are applied in real space on slabs. Structures were converged on r²SCAN+rVV10's own forces, to 0.03 eV/Å unless a doubt says otherwise, by our optimiser, in which a learned potential only chooses the next point. Each energy is then a single point from a fresh start, with its total moment held at a whole number. Where a closed shell on a slab had orbitals that polarise easily, or a narrow gap, a start with opposed moments was tried too, and a triplet if that won, if the gap was narrow or, in r²SCAN+rVV10, if one atom had filled and empty levels close together. A molecule with a small gap was tried at other total moments. Other methods began from r²SCAN+rVV10's moments, and on a slab kept an open shell's total. The lowest state is given, and that search can miss a lower one. The values in HSE06-D3(BJ), rev-vdW-DF2 and RPBE are such single points on r²SCAN+rVV10's structures, and not those methods' own minima or saddles. RPBE has no dispersion term, so can put a state that dispersion binds, as it does a large adsorbed molecule, far too high. Short launches in RPBE start each run, seed its spins, and print the charges of r²SCAN+rVV10's orbitals, which they then hold still. Their energies and forces, of which VASP can warn, aren't used. HSE06's exact exchange is on VASP's coarser grid (PRECFOCK = Fast), which by an estimate puts about 1% of such cases off by 0.02 to 0.05 eV, or over 10% of a small value.", "search": "Paths were searched with the potential PET-MAD (PET-MAD-S 1.6, learned from r²SCAN without spin), with D3(BJ) added. From 1 choice of reacting atoms it relaxed 179 poses with the bonds half made, tried to climb from 27 of them to saddles, and drove the bonds from 16 other starts, and found 18 paths, repeats included. 3 of the lowest paths were then tried in DFT. The record gives one that runs downhill from the gas if there is one, and otherwise the lowest, preferring those without side reactions. Each saddle has a negative curvature in DFT, and was followed down on both sides. A lower path, or another reaction altogether, may exist. Any barrier between the gas and the path's start wasn't searched for in DFT. Beside those counts, a second search from 31 new starts, with another learned potential, offered DFT one further path. The lowest product was also sought by a second search, from new starts.", "zero_point_terms": "They are harmonic, from the vibrations of 13 atoms at and around the reacting bonds, with all the others held. DFT's are from central differences of 0.03 Å, which soften the turning of an X–H, so that a free H₂'s or HF's reads up to about 200i cm⁻¹. "}, "known_errors": ["Where 17 saddles from the same search were set against experiments, mostly for small molecules on silicon and metals, r²SCAN+rVV10's energy from the gas was off by 0.38 eV on average (70% of their mean size), and too low in 16. Against seven measured activation energies of eliminations from silanes, halodisilanes and germanes in the gas, r²SCAN+rVV10 with zero-point terms was off by 0.18 eV on average (8%), and missed our mark on the changes between like reactions (0.28 eV off, or about 100% of their mean size). On those molecules ωB97M-V (7%) and CCSD(T) (5%) met our marks. The highest step of one atom's removal didn't predict the measured activation energies of eight whole etches of Si and SiO₂, and missed our mark. Three of those, all by halogens or their atoms, had a stage for which no path to a stable product was found, and the other five were off by 0.8 eV on average (about 80%). These checks, and any counts of repeated searches, are from calculations in our DFT code, another code. The quickest 26 of 28 steps that were searched afresh in both codes had the same sort of outcome, though in one a search found only a part of the path. Their r²SCAN+rVV10 barriers and other energies differed by a mean 0.018 eV (under 2%), and by at most 0.05 eV but for two reaction energies (0.13 and 0.28 eV), whose searches probably found different products. The other 2 weren't compared.", "In a random 44 steps with a whole barrier, a harder search from another seed moved that by a mean 0.04 eV (3%), and lowered no highest saddle by over 0.05 eV, but in two it found only a barrier 0.3 or 0.5 eV (5 or 48%) higher. Of eight with a partial or stray path, it lowered one by 1.05 eV (75% of those barriers' mean). Of 11 with no barrier, it gave a saddle in one. ", "Energies are electronic ones, extrapolated to no smearing, with no zero-point, thermal or entropy terms and no spin–orbit coupling. They hold for this slab and coverage, and the slab's size wasn't varied for this case.", "A surface that earlier steps prepared may not be in its lowest form. ", "An earlier step can leave the site far uphill, by up to 4 eV on diamond and SiC and about 1 eV on H-ended (110) faces of Si and Ge. The next step can relieve that strain, which may then be half or more of its reaction energy."], "doubts": ["Some of these results are doubtful; see the notes after them."], "reacting_bonds": {"mechanism_searched": "The reacting Si atom gains F, and the Si atom from which it parts gains H. The proton goes by way of a second HF, which takes it and gives up one of its own.", "site_and_mechanism": "by a relay", "bonds_to_form": ["Si49–F87", "F89–H88", "Si58–H90"], "bonds_to_break": ["F87–H88", "F89–H90", "Si49–Si58"]}, "outcome": "Two saddles were found on the path.", "values": [{"quantity": "barrier", "definition": "The energy of saddle 1 less that of the path's start. It's the path's largest rise from a minimum to a later saddle.", "eV": {"r²SCAN+rVV10": 1.52, "HSE06-D3(BJ)": 1.84, "rev-vdW-DF2": 1.47, "RPBE": 1.83}, "agreement": "The slab's 3 methods with dispersion span 0.37 eV, or 24% of r²SCAN+rVV10's value.", "zero_point_term_to_add_eV": {"r²SCAN+rVV10": -0.16}}, {"quantity": "saddle's energy from the gas", "definition": "The energy of saddle 1 less that of the reactants apart. It's negative where the saddle lies below the gas's level.", "eV": {"r²SCAN+rVV10": 0.8, "HSE06-D3(BJ)": 1.22, "rev-vdW-DF2": 0.82, "RPBE": 1.56}, "agreement": "The slab's 3 methods with dispersion agree on the sign, and span 0.42 eV, or 52% of r²SCAN+rVV10's value. RPBE, without dispersion, has the same sign as r²SCAN+rVV10.", "zero_point_term_to_add_eV": {"r²SCAN+rVV10": -0.01}}, {"quantity": "reverse barrier", "definition": "The energy of saddle 1 less that of the path's end. It's the largest such rise on the way back from the path's end.", "eV": {"r²SCAN+rVV10": 1.89, "HSE06-D3(BJ)": 2.04, "rev-vdW-DF2": 1.69, "RPBE": 1.8}, "agreement": "The slab's 3 methods with dispersion span 0.35 eV, or 19% of r²SCAN+rVV10's value.", "zero_point_term_to_add_eV": {"r²SCAN+rVV10": -0.14}}, {"quantity": "adsorption energy", "definition": "The energy of the path's start less that of the reactants apart. It's negative where the gas binds, before it reacts. Only places near the reacting sites were searched.", "eV": {"r²SCAN+rVV10": -0.73, "HSE06-D3(BJ)": -0.61, "rev-vdW-DF2": -0.65, "RPBE": -0.27}, "agreement": "The slab's 3 methods with dispersion agree on the sign, and span 0.12 eV, or 16% of r²SCAN+rVV10's value. RPBE, without dispersion, has the same sign as r²SCAN+rVV10.", "zero_point_term_to_add_eV": {"r²SCAN+rVV10": 0.15}}, {"quantity": "reaction energy", "definition": "The energy of the products apart less that of the reactants apart. It's negative where the step releases energy. The surface after was relaxed from this path's end, and may not be in its lowest form.", "eV": {"r²SCAN+rVV10": -0.77, "HSE06-D3(BJ)": -0.55, "rev-vdW-DF2": -0.58, "RPBE": -0.12}, "agreement": "The slab's 3 methods with dispersion agree on the sign, and span 0.22 eV, or 29% of r²SCAN+rVV10's value. RPBE, without dispersion, has the same sign as r²SCAN+rVV10.", "zero_point_term_to_add_eV": {"r²SCAN+rVV10": 0.06}}, {"quantity": "reaction energy to the lowest product found", "definition": "The same equation's energy, to the lowest product of a separate search over sites and conformers, which a learned potential proposed and DFT relaxed. No path to that product was calculated. This case's series take this value. Its route or site: by a relay. In it Si49 is bonded to F85, F87, F84 and Si46; Si58 is bonded to H90, H81, Si40 and Si51; F87 is bonded to Si49; H90 is bonded to Si58.", "eV": {"r²SCAN+rVV10": -0.92, "HSE06-D3(BJ)": -0.69, "rev-vdW-DF2": -0.72, "RPBE": -0.19}, "agreement": "The slab's 3 methods with dispersion agree on the sign, and span 0.23 eV, or 25% of r²SCAN+rVV10's value. RPBE, without dispersion, has the same sign as r²SCAN+rVV10."}, {"quantity": "reaction energy before anything leaves", "definition": "The energy of the path's end less that of the reactants apart.", "eV": {"r²SCAN+rVV10": -1.1, "HSE06-D3(BJ)": -0.82, "rev-vdW-DF2": -0.87, "RPBE": -0.24}, "agreement": "The slab's 3 methods with dispersion agree on the sign, and span 0.28 eV, or 25% of r²SCAN+rVV10's value. RPBE, without dispersion, has the same sign as r²SCAN+rVV10.", "zero_point_term_to_add_eV": {"r²SCAN+rVV10": 0.13}}, {"quantity": "desorption energy of what leaves", "definition": "The energy of the products apart less that of the path's end. It includes the surface's relaxation afterwards, and no barrier to it was searched for.", "eV": {"r²SCAN+rVV10": 0.32, "HSE06-D3(BJ)": 0.26, "rev-vdW-DF2": 0.29, "RPBE": 0.12}, "agreement": "The slab's 3 methods with dispersion agree on the sign, and span 0.06 eV, or 19% of r²SCAN+rVV10's value. RPBE, without dispersion, has the same sign as r²SCAN+rVV10.", "zero_point_term_to_add_eV": {"r²SCAN+rVV10": -0.07}}], "rate_constants": {"about": "log₁₀ of rates in s⁻¹ over one saddle at one site, by harmonic transition-state theory. Each takes its method's energies, and r²SCAN+rVV10's quantum vibrations of the atoms that the zero-point terms cover, with those under 50 cm⁻¹ raised to that. The spread is that of the methods with dispersion. It isn't the whole error, since tunnelling, other paths, anharmonic motion and the other atoms' entropy are left out. None is given where a barrier is too low for the theory, or from a molecule that the method binds by under 3kT. They haven't been checked against measurements, and aren't rates of growth or etching.", "tables": [{"of": "From the path's start over saddle 1. The molecule can desorb instead, so this doesn't rank gases by how readily they react.", "rates": [{"celsius": 25, "log10_per_second": {"r²SCAN+rVV10": -12.0, "HSE06-D3(BJ)": -17.3, "rev-vdW-DF2": -11.1, "RPBE": -17.1}, "spread_in_decades": 6.2}, {"celsius": 250, "log10_per_second": {"r²SCAN+rVV10": -2.3, "HSE06-D3(BJ)": -5.3, "rev-vdW-DF2": -1.8, "RPBE": null}, "spread_in_decades": 3.5}, {"celsius": 600, "log10_per_second": {"r²SCAN+rVV10": 2.8, "HSE06-D3(BJ)": 1.0, "rev-vdW-DF2": 3.1, "RPBE": null}, "spread_in_decades": 2.1}]}, {"of": "Backwards from the path's end over saddle 1. The molecule can desorb instead, so this doesn't rank gases by how readily they react.", "rates": [{"celsius": 25, "log10_per_second": {"r²SCAN+rVV10": -17.8, "HSE06-D3(BJ)": -20.3, "rev-vdW-DF2": -14.4, "RPBE": null}, "spread_in_decades": 5.9}, {"celsius": 250, "log10_per_second": {"r²SCAN+rVV10": -5.0, "HSE06-D3(BJ)": -6.5, "rev-vdW-DF2": -3.1, "RPBE": null}, "spread_in_decades": 3.4}, {"celsius": 600, "log10_per_second": {"r²SCAN+rVV10": 1.7, "HSE06-D3(BJ)": null, "rev-vdW-DF2": null, "RPBE": null}}]}]}, "states": {"about": "All of these are r²SCAN+rVV10's, unless a key names another method. An atom's number is its place in the cell, and a bonded neighbour is any atom within about 1.3 times the sum of the covalent radii, which at a saddle can be a mere contact. Energies count from the surface before the step, with any arriving gas far away. An imaginary wavenumber is from DFT's curvature along a direction that the optimiser's model gave, so its size is roughly a lower limit. Stiff vibrations are the harmonic ones above 1300 cm⁻¹, of the atoms around the reacting bonds alone. A slab's gap and edges are those of the whole thin slab at its k-points, surface states and underside included, so they aren't the material's own. Those points omit Γ, so they can overstate even the slab's gap, and serve only to compare states. Where a molecule has no bound empty level, its LUMO is a state of its box. The dipole is the whole cell's, and is positive where its positive end is on top. Bader's charges are left out where their basins were doubtful, and on a slab with covalent bonds between like atoms, where their signs can mislead. Hirshfeld's are on another scale, and are usually several times smaller. ", "in_order": [{"state": "the surface before the step", "is": "a minimum", "lengths_Å": {"Si49–Si58": 2.35}, "stiff_vibrations_per_cm": [2154, 2171], "bonded_neighbours_Å": {"Si49": "F85 1.62, F84 1.62, Si58 2.35, Si46 2.38", "Si58": "H81 1.49, Si51 2.35, Si49 2.35, Si40 2.36"}, "hirshfeld_charges_e": {"Si49": 0.3, "Si58": 0.07}, "gap_eV": {"r²SCAN+rVV10": 2.05, "HSE06-D3(BJ)": 2.49}, "band_edges_from_the_vacuum_eV": {"r²SCAN+rVV10": {"highest_filled": -5.5, "lowest_empty": -3.45}, "HSE06-D3(BJ)": {"highest_filled": -5.75, "lowest_empty": -3.26}}, "dipole_e_Å": -0.14}, {"state": "the first arriving gas", "is": "a molecule of HF", "lengths_Å": {"F87–H88": 0.92}, "stiff_vibrations_per_cm": [4055], "bonded_neighbours_Å": {"F87": "H88 0.92", "H88": "F87 0.92"}, "hirshfeld_charges_e": {"F87": -0.22, "H88": 0.22}, "homo_lumo_gap_eV": {"r²SCAN+rVV10": 9.72, "HSE06-D3(BJ)": 10.73}}, {"state": "the second arriving gas", "is": "a molecule of HF", "lengths_Å": {"F89–H90": 0.92}, "stiff_vibrations_per_cm": [4055], "bonded_neighbours_Å": {"F89": "H90 0.92", "H90": "F89 0.92"}, "hirshfeld_charges_e": {"F89": -0.22, "H90": 0.22}, "homo_lumo_gap_eV": {"r²SCAN+rVV10": 9.72, "HSE06-D3(BJ)": 10.73}}, {"state": "the path's start", "is": "a minimum", "energy_eV": -0.73, "lengths_Å": {"Si49–F87": 3.32, "F89–H88": 1.67, "Si58–H90": 4.19, "F87–H88": 0.94, "F89–H90": 0.94, "Si49–Si58": 2.35}, "stiff_vibrations_per_cm": [2169, 2196, 3568, 3688], "bonded_neighbours_Å": {"Si49": "F85 1.62, F84 1.66, H86 1.85, Si58 2.35, Si46 2.38", "Si58": "H81 1.49, Si51 2.35, Si49 2.35, Si40 2.36", "F87": "H88 0.94", "H88": "F87 0.94", "F89": "H90 0.94", "H90": "F89 0.94"}, "hirshfeld_charges_e": {"Si49": 0.29, "Si58": 0.07, "F87": -0.21, "H88": 0.14, "F89": -0.16, "H90": 0.15}, "gap_eV": {"r²SCAN+rVV10": 2.05, "HSE06-D3(BJ)": 2.49}, "dipole_e_Å": -0.42}, {"state": "saddle 1", "is": "a saddle", "energy_eV": 0.8, "lengths_Å": {"Si49–F87": 1.82, "F89–H88": 1.06, "Si58–H90": 1.88, "F87–H88": 1.25, "F89–H90": 1.31, "Si49–Si58": 2.42}, "angles_deg": {"H88–F87–Si49": 109, "Si58–Si49–F87": 84, "F87–H88–F89": 168, "H90–F89–H88": 98, "F89–H90–Si58": 128, "Si49–Si58–H90": 84}, "imaginary_wavenumber_per_cm": 1143, "stiff_vibrations_per_cm": [1382, 1958, 2130, 2155], "bonded_neighbours_Å": {"Si49": "F84 1.62, F85 1.63, F87 1.82, H86 1.87, Si58 2.42, Si46 2.49", "Si58": "H81 1.50, H90 1.88, Si40 2.36, Si49 2.42, Si51 2.51", "F87": "H88 1.25, Si49 1.82", "H88": "F89 1.06, F87 1.25", "F89": "H88 1.06", "H90": "Si51 1.86, Si58 1.88"}, "hirshfeld_charges_e": {"Si49": 0.3, "Si58": 0.08, "F87": -0.15, "H88": 0.13, "F89": -0.1, "H90": 0.06}, "gap_eV": {"r²SCAN+rVV10": 1.86, "HSE06-D3(BJ)": 2.31}, "dipole_e_Å": -0.22, "other_bonds_since_the_reactants": "Si51–H90 formed"}, {"state": "intermediate 1", "is": "a minimum", "energy_eV": 0.01, "lengths_Å": {"Si49–F87": 1.69, "F89–H88": 0.94, "Si58–H90": 1.62, "F87–H88": 1.67, "F89–H90": 2.65, "Si49–Si58": 2.4}, "other_bonds_since_the_reactants": "Si51–H90 formed, and Si51–Si58 parted"}, {"state": "saddle 2", "is": "a saddle", "energy_eV": 0.27, "lengths_Å": {"Si49–F87": 1.66, "F89–H88": 0.94, "Si58–H90": 1.52, "F87–H88": 1.73, "F89–H90": 3.14, "Si49–Si58": 2.7}, "angles_deg": {"H88–F87–Si49": 116, "Si58–Si49–F87": 78, "F87–H88–F89": 164, "H90–F89–H88": 69, "F89–H90–Si58": 87, "Si49–Si58–H90": 57}, "imaginary_wavenumber_per_cm": 366, "stiff_vibrations_per_cm": [2004, 2188, 2225, 3755], "bonded_neighbours_Å": {"Si49": "F84 1.62, F85 1.63, F87 1.66, H86 1.80, Si46 2.50, Si58 2.70", "Si58": "H81 1.48, H90 1.52, Si40 2.33, Si51 2.59, Si49 2.70", "F87": "Si49 1.66", "H88": "F89 0.94", "F89": "H88 0.94", "H90": "Si58 1.52, Si51 1.77"}, "hirshfeld_charges_e": {"Si49": 0.35, "Si58": 0.13, "F87": -0.17, "H88": 0.14, "F89": -0.22, "H90": -0.04}, "gap_eV": {"r²SCAN+rVV10": 1.87, "HSE06-D3(BJ)": 2.3}, "dipole_e_Å": -0.5, "other_bonds_since_the_reactants": "Si51–H90 formed"}, {"state": "the path's end", "is": "a minimum", "energy_eV": -1.1, "lengths_Å": {"Si49–F87": 1.65, "F89–H88": 0.93, "Si58–H90": 1.5, "F87–H88": 1.74, "F89–H90": 3.73, "Si49–Si58": 3.14}, "stiff_vibrations_per_cm": [2095, 2202, 2223, 3792], "bonded_neighbours_Å": {"Si49": "F85 1.60, F84 1.61, F87 1.65, H86 1.81, H90 1.83, Si46 2.46", "Si58": "H81 1.48, H90 1.50, Si51 2.31, Si40 2.31", "F87": "Si49 1.65", "H88": "F89 0.93", "F89": "H88 0.93", "H90": "Si58 1.50, Si49 1.83"}, "hirshfeld_charges_e": {"Si49": 0.4, "Si58": 0.15, "F87": -0.16, "H88": 0.14, "F89": -0.22, "H90": -0.09}, "gap_eV": {"r²SCAN+rVV10": 1.98, "HSE06-D3(BJ)": 2.42}, "dipole_e_Å": -0.48, "other_bonds_since_the_reactants": "Si49–H90 formed"}, {"state": "the surface after the step", "is": "a minimum", "lengths_Å": {"Si49–F87": 1.62, "Si58–H90": 1.5, "Si49–Si58": 3.13}, "stiff_vibrations_per_cm": [2113, 2183, 2216], "bonded_neighbours_Å": {"Si49": "F84 1.60, F85 1.60, F87 1.62, H86 1.85, H90 1.85, Si46 2.46", "Si58": "H81 1.48, H90 1.50, Si51 2.31, Si40 2.31", "F87": "Si49 1.62", "H90": "Si58 1.50, Si49 1.85"}, "hirshfeld_charges_e": {"Si49": 0.4, "Si58": 0.15, "F87": -0.19, "H90": -0.09}, "gap_eV": {"r²SCAN+rVV10": 2.01, "HSE06-D3(BJ)": 2.45}, "band_edges_from_the_vacuum_eV": {"r²SCAN+rVV10": {"highest_filled": -5.65, "lowest_empty": -3.65}, "HSE06-D3(BJ)": {"highest_filled": -5.91, "lowest_empty": -3.46}}, "dipole_e_Å": -0.25, "other_bonds_since_the_reactants": "Si49–H90 formed"}, {"state": "the leaving gas", "is": "a molecule of HF", "lengths_Å": {"F89–H88": 0.92}, "stiff_vibrations_per_cm": [4048], "bonded_neighbours_Å": {"H88": "F89 0.92", "F89": "H88 0.92"}, "hirshfeld_charges_e": {"H88": 0.22, "F89": -0.22}, "homo_lumo_gap_eV": {"r²SCAN+rVV10": 9.72, "HSE06-D3(BJ)": 10.73}}]}, "structures": {"about": "Positions in Å of the reacting groups and the atoms that hold them, with the vacuum along +z. The minima and saddles are r²SCAN+rVV10's. The slab is periodic in its plane, so two bonded atoms may be printed a cell apart.", "the path's start": "Si40 7.65 6.75 12.97; Si46 5.81 2.67 13.04; Si49 6.16 3.75 15.13; Si51 9.67 4.13 14.90; Si58 7.75 5.48 14.95; H81 7.76 6.43 16.09; F84 7.11 2.62 15.88; F85 5.02 3.67 16.26; H86 5.01 4.99 14.38; F87 7.45 4.75 18.01; H88 7.36 3.88 18.37; F89 7.15 2.23 18.40; H90 7.08 2.19 17.46", "saddle 1": "Si40 7.72 6.75 12.88; Si46 5.77 2.78 13.13; Si49 6.06 3.73 15.42; Si51 9.74 4.11 14.87; Si58 7.63 5.48 14.87; H81 7.70 6.57 15.89; F84 7.16 2.64 15.90; F85 4.68 3.02 15.91; H86 5.02 5.25 15.08; F87 6.11 4.48 17.08; H88 7.31 4.58 17.44; F89 8.36 4.67 17.53; H90 8.66 4.73 16.26", "saddle 2": "Si40 7.70 6.78 12.89; Si46 5.79 2.76 13.15; Si49 5.81 3.67 15.48; Si51 9.74 4.07 14.81; Si58 7.63 5.57 14.89; H81 8.12 6.25 16.11; F84 6.88 2.59 16.05; F85 4.41 2.92 15.85; H86 4.94 5.06 14.76; F87 5.79 4.59 16.87; H88 7.21 4.54 17.84; F89 8.10 4.59 18.13; H90 7.98 4.10 15.03", "the path's end": "Si40 7.74 6.87 12.85; Si46 5.76 2.68 13.13; Si49 5.76 3.49 15.45; Si51 9.67 4.10 14.88; Si58 7.95 5.65 14.81; H81 7.79 6.48 16.03; F84 7.04 2.67 15.97; F85 4.48 2.69 15.99; H86 4.82 4.82 14.65; F87 5.78 4.58 16.69; H88 7.17 4.62 17.74; F89 8.02 4.71 18.12; H90 6.71 4.82 14.63"}, "notes_on_the_results": {"doubts": ["By intermediate 1, Si51–Si58 parted too. The equation doesn't show that, and the energies include it.", "Another proposed path, which might be lower, came to nothing in DFT. It reacted in another way first."]}, "run_times": ["r²SCAN+rVV10 relaxation in VASP, with the learned potential PET-MAD choosing the steps, 2 runs (84 atoms): 561 to 1,127 s each on 16 vCPUs (AMD EPYC, Intel Xeon).", "r²SCAN+rVV10 single point in VASP, after a rough start in RPBE, 21 runs (84 to 90 atoms): 204 to 478 s each on 32 vCPUs (AMD EPYC, Intel Xeon).", "search for the lowest product with the learned potential PET-MAD and D3(BJ), 3 runs (86 to 90 atoms): 214 to 248 s each on 16 vCPUs (AMD EPYC, Intel Xeon).", "r²SCAN+rVV10 relaxation of a molecule in VASP, with the learned potential PET-MAD choosing the steps, 2 runs (2 atoms): 61 to 112 s each on 8 vCPUs (AMD EPYC, Intel Xeon).", "r²SCAN+rVV10 single point of a molecule in VASP, after a rough start in RPBE, 2 runs (2 atoms): 94 to 100 s each on 8 vCPUs (AMD EPYC, Intel Xeon).", "r²SCAN+rVV10 relaxation in VASP, with the learned potential PET-MAD choosing the steps, 14 runs (86 to 90 atoms): 245 to 931 s each on 32 vCPUs (AMD EPYC).", "relaxations with the learned potential PET-MAD and D3(BJ) (86 atoms): 125 s on 8 vCPUs (AMD EPYC).", "search for the step's paths with the learned potential PET-MAD and D3(BJ) (90 atoms): 3,137 s on 16 vCPUs (AMD EPYC).", "starts for a second search with the learned potential PET-MAD and D3(BJ) (90 atoms): 338 s on 8 vCPUs (AMD EPYC).", "searches for saddles and their ends with a learned potential, and not DFT (90 atoms): 107 s on one shared H100.", "single points on a second search's paths with the learned potential PET-MAD and D3(BJ) (90 atoms): 173 s on 4 vCPUs (AMD EPYC).", "r²SCAN+rVV10 search for saddles and their ends in VASP, with the learned potential PET-MAD choosing the steps (90 atoms): 60,921 s on 32 vCPUs (AMD EPYC).", "first guesses at the step's saddles with the learned potential PET-MAD and D3(BJ) (88 atoms): 208 s on 16 vCPUs (AMD EPYC).", "relaxations with a learned potential, and not DFT (88 atoms): 48 s on one shared H100.", "checks of the proposed structures with the learned potential PET-MAD and D3(BJ) (88 atoms): 25 s on 8 vCPUs (AMD EPYC).", "rev-vdW-DF2 single point in VASP, after a rough start in RPBE, 7 runs (86 to 90 atoms): 158 to 497 s each on 16 vCPUs (AMD EPYC).", "RPBE single point in VASP, after a rough start in RPBE, 7 runs (86 to 90 atoms): 172 to 296 s each on 16 vCPUs (AMD EPYC).", "HSE06-D3(BJ) single point in VASP, after a rough start in RPBE, 7 runs (86 to 90 atoms): 547 to 1,173 s each on 32 vCPUs (AMD EPYC, Intel Xeon).", "rev-vdW-DF2 single point of a molecule in VASP, after a rough start in RPBE, 2 runs (2 atoms): 34 to 51 s each on 8 vCPUs (AMD EPYC).", "RPBE single point of a molecule in VASP, after a rough start in RPBE, 2 runs (2 atoms): 20 to 29 s each on 8 vCPUs (AMD EPYC).", "HSE06-D3(BJ) single point of a molecule in VASP, after a rough start in RPBE, 2 runs (2 atoms): 30 to 42 s each on 8 vCPUs (AMD EPYC).", "r²SCAN+rVV10 force constants by finite differences in VASP, 6 runs (86 to 90 atoms): 3,798 to 9,314 s each on 32 vCPUs (AMD EPYC, Intel Xeon).", "r²SCAN+rVV10 force constants by finite differences in VASP, 2 runs (2 atoms): 263 to 294 s each on 8 vCPUs (AMD EPYC, Intel Xeon)."]}